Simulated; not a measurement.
{"formula": "ZrNiRuZn", "space_group": "Pmmm", "property": "Bader charges", "method": {"name": "r²SCAN, with Bader's analysis of the density", "program": "our DFT code", "known_error": "In our tests on over 100 crystals, our DFT code's and VASP's mean charges of an element differed by 0.01 e in the median, and by about 0.3 e at most, in perchlorates, where our DFT code's match a calculation with all the electrons."}, "notes": ["A Bader charge is not an oxidation state: in a salt it's usually smaller, and in an alloy it also counts how the atoms share the space.", "Our own script averages the atoms' charges, and gives any maximum of the density on a bond between two like atoms of a non-metal or metalloid to those atoms.", "Electrons between the atoms, as in an electride, count as an atom's unless the density has a maximum there."], "values": {"mean_charges_e": {"Zr": 1.54, "Ni": -0.59, "Ru": -0.96, "Zn": 0.01}, "mean_basin_volumes_Å3": {"Zr": 12.4, "Ni": 14.3, "Ru": 18.3, "Zn": 12.9}}, "structure": {"cell": {"a": 3.419, "b": 4.063, "c": 4.17}, "sites": [["Zr", "1a", 0, 0, 0], ["Ni", "1d", 0.5, 0, 0.5], ["Ru", "1f", 0.5, 0.5, 0], ["Zn", "1g", 0, 0.5, 0.5]], "relaxed_in": "r²SCAN", "starting_structure": "a calculated one from the Alexandria database"}, "ground_state": {"method": "r²SCAN", "program": "our DFT code", "energy_above_hull_meV_per_atom": 66, "magnetic_order": "none"}, "run_times": {"this_property": ["Our DFT code, r²SCAN single point with Bader charges (4 atoms, 3,696 k-points): 35 s on 4 vCPUs (AMD EPYC)."]}}